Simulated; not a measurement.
{"formula": "Ca6GeO8", "space_group": "Fm-3m", "property": "band gap", "method": {"name": "HSE06, without phonons or spin–orbit coupling, but for the values that name the coupling", "program": "dft"}, "values": {"band_gap_eV": 4.37, "gap_type": "indirect, but nearly direct", "valence_top_at": "X", "conduction_bottom_at": "Γ", "least_direct_gap_eV": 4.38, "least_direct_gap_at": "Γ", "band_gap_with_spin_orbit_eV": 4.36}, "structure": {"cell": {"a": 9.4}, "sites": [["Ca", "24d", 0, 0.25, 0.25], ["Ge", "4a", 0, 0, 0], ["O", "8c", 0.25, 0.25, 0.25], ["O", "24e", 0.2092, 0, 0]], "relaxed_in": "r²SCAN", "starting_structure": "a calculated one from the Alexandria database"}, "ground_state": {"method": "r²SCAN", "program": "dft", "energy_above_hull_meV_per_atom": 71, "band_gap_eV": 3.24, "magnetic_order": "none"}, "notes_on_the_results": {"notes": ["The gap with spin–orbit coupling is HSE06's, less the 0.01 eV that the coupling takes from the gap in r²SCAN on this structure."], "on_the_method": {"known_error": "In our tests on crystals other than halides to which it gave 4 to 6 eV, HSE06 missed 14 measured band gaps by 0.4 eV on average, nearly always too narrow, and 28 edges of absorption by as much, either way."}}, "run_times": {"this_property": ["HSE06 single point with band energies (15 atoms, 3×3×3 k-mesh, bands at 1 k-point): 15 s on 16 vCPUs (AMD EPYC).", "r²SCAN+SOC single point with band energies (15 atoms, 4×4×4 k-mesh, with a search for the band edges over many further k-points): 9 s on 16 vCPUs (AMD EPYC).", "Together these used 6.4 vCPU-minutes.", "Of these, the runs added for a study of the band edges with spin–orbit coupling (methods run: r²SCAN+SOC) used 2.4 vCPU-minutes.", "A calculation may also rest on runs that weren't added for it."]}}